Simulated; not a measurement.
{"material": "amorphous La₅₀Nb₁₉Si₁₇Bi₁₄ oxide", "nominal_atomic_percent": {"Bi": 5.05, "La": 18.02, "Nb": 6.85, "O": 63.96, "Si": 6.13}, "how_its_cells_were_made": "The learned potential PET-MAD-S 1.6 cooled 6 melts of about 100 atoms (starting temperature 3400 to 4300 K) at 75 to 94 K/ps, with its pressure corrected to DFT's, to 45% of their starting temperature, and then to 300 K in a few ps. VASP, in r²SCAN+rVV10 without spin, then relaxed each glass's atoms and volume at 0 K. Springs kept the hot anions from pairing. So fast a quench leaves more disorder than a real glass has, and the composition may really crystallise or unmix.", "cell": "Number 1 of 6. One cell's values scatter about the glass's.", "atoms_in_the_cell": {"Bi": 5, "La": 18, "Nb": 7, "O": 64, "Si": 6}, "structure": {"method": "A learned potential's quench, last relaxed in r²SCAN+rVV10 by our DFT code.", "cubic_cell_side_angstrom": 11.581, "positions_angstrom": {"Bi": [[8.1, 4.95, 5.8], [4.62, 11.19, 6.57], [10.68, 2.06, 0.17], [7.93, 1.22, 5.12], [6.34, 7.94, 4.88]], "La": [[10.31, 10.75, 3.12], [4.88, 10.44, 10.45], [7.08, 3.91, 1.41], [7.89, 8.8, 0.77], [8.19, 11.18, 9.09], [9.64, 7.33, 8.91], [11.03, 2.94, 3.64], [3.2, 2.83, 10.59], [2.82, 8.35, 7.38], [10.47, 2.94, 7.51], [4.92, 5.72, 7.3], [0.01, 5.98, 0.74], [1.43, 5.75, 5.0], [1.36, 11.56, 9.12], [2.72, 2.54, 6.18], [4.47, 1.26, 3.29], [1.93, 0.09, 1.09], [4.22, 6.81, 1.69]], "Nb": [[5.86, 6.8, 10.3], [1.44, 5.28, 8.75], [1.67, 8.27, 10.58], [10.76, 10.41, 6.69], [2.55, 3.86, 2.15], [1.9, 9.61, 4.04], [6.79, 3.24, 8.93]], "O": [[1.02, 1.61, 10.92], [2.87, 0.52, 7.46], [10.96, 5.56, 3.78], [9.41, 9.36, 7.4], [10.94, 0.49, 7.62], [3.57, 8.89, 3.18], [2.46, 6.0, 7.07], [10.27, 3.2, 9.88], [4.13, 4.43, 5.35], [7.11, 10.43, 10.89], [5.61, 5.04, 9.48], [5.95, 11.07, 8.26], [4.61, 7.99, 6.03], [0.62, 9.63, 7.67], [9.34, 11.28, 5.42], [8.09, 1.94, 8.41], [2.62, 11.26, 4.36], [6.72, 4.04, 4.42], [2.75, 9.53, 9.55], [3.36, 4.63, 0.6], [0.7, 3.85, 1.69], [9.64, 9.36, 10.12], [10.12, 9.76, 1.01], [7.78, 3.82, 10.65], [2.36, 6.93, 9.37], [11.54, 0.94, 2.22], [1.75, 8.08, 5.2], [10.27, 0.17, 10.68], [7.58, 7.48, 10.14], [8.42, 6.41, 4.15], [6.53, 1.66, 2.4], [8.35, 1.66, 0.64], [0.08, 10.12, 5.0], [0.63, 10.05, 11.01], [8.95, 1.37, 3.21], [4.85, 1.46, 5.65], [0.97, 9.78, 2.48], [5.01, 7.55, 8.78], [5.95, 8.68, 2.27], [9.76, 5.65, 10.83], [4.85, 8.09, 11.33], [0.47, 3.39, 5.8], [2.45, 5.64, 2.94], [4.31, 10.85, 1.58], [2.01, 7.59, 0.64], [4.75, 3.92, 2.79], [2.29, 2.87, 3.82], [11.37, 5.49, 7.95], [5.42, 10.69, 3.99], [9.7, 7.03, 1.9], [1.15, 4.78, 10.49], [9.14, 4.45, 2.4], [9.33, 2.68, 5.52], [11.58, 7.52, 10.33], [5.4, 6.25, 3.85], [6.96, 6.6, 6.46], [5.41, 2.29, 9.61], [6.45, 3.85, 7.19], [6.14, 5.92, 0.55], [8.73, 4.8, 8.51], [3.13, 2.09, 1.39], [7.97, 10.87, 2.13], [3.23, 0.43, 10.63], [2.3, 3.59, 8.36]], "Si": [[10.56, 10.2, 11.13], [9.18, 4.41, 10.03], [7.89, 0.88, 1.97], [9.52, 5.93, 3.06], [4.88, 9.83, 2.73], [5.22, 4.65, 4.17]]}}, "density": {"method": "The volume that VASP's r²SCAN+rVV10 gave after the learned potential's quench.", "known_error": "It was 4% from the measured density (root mean square) in 45 oxide glasses and dense films.", "g_per_cm3": 5.76}, "thermal_conductivity": {"method": "Calculated by the harmonic theory of Allen and Feldman, in r²SCAN+rVV10 without spin, by our plane-wave PAW DFT code. That relaxed the cell's atoms again at its volume, to 0.003 eV/Å, and found its force constants by perturbation theory, at 500 eV and Γ. They were interpolated to 4×4×4 wavevectors, with the long-ranged forces of the Born charges. A mode's diffusivity sums its couplings to the others by the heat flux, and we gave that sum's delta function a Gaussian's standard deviation of 0.93 meV, which is four spacings of the lower half of the modes. The modes have Bose–Einstein statistics, and the structure is frozen at every temperature. Anharmonicity, the long free paths of sound waves, any electrons' heat and a film's interfaces are left out.", "known_error": "It usually reads low, and it failed its check on films. For about 55 bulk oxide glasses at room temperature, it gave a median 0.8 of the measured value, and 0.65 to 1.1 for eight in ten. About a quarter of those were measured as diffusivities, which we multiplied by our own heat capacities. For 19 oxide and nitride films the median was 0.8 too, but that range was 0.5 to 1.6, and it predicted the changes between one laboratory's films no better than assuming none. In–Zn and In–Ga–Zn oxides read 0.45 to 0.75, and no oxide of Hf or Zr could be checked. Other temperatures are nearly unchecked, and the cold values can be much lower still, as Si₃N₄'s was at 100 K.", "at_300_k_w_per_m_k": 0.616, "along_x_y_and_z_at_300_k_w_per_m_k": [0.602, 0.577, 0.668], "by_temperature_w_per_m_k": {"100 K": 0.353, "150 K": 0.459, "200 K": 0.532, "250 K": 0.581, "300 K": 0.616, "400 K": 0.658, "500 K": 0.682, "600 K": 0.696}}, "dielectric_response": {"method": "Perturbation theory in r²SCAN+rVV10 by our DFT code, on a shifted 2×2×2 mesh, with the ions' part from the harmonic modes at Γ. One soft mode can dominate that part in a cell.", "known_error": "These weren't themselves checked against measurements. In 356 oxide cells both constants were a median 2% above those of a method in VASP, whose static constant erred by about 25% against measured oxides. That one was 1.6 to 1.8 times too high for five of nine films with much La or Zr, and only 0.4 to 0.6 of the four highest measured constants, those of Nb₂O₅, SrTa₂O₆, LaLuO₃ and a bismuth borate.", "electronic_dielectric_constant": 4.05, "static_dielectric_constant": 18.2, "mean_born_charges_e": {"Bi": 3.71, "La": 4.23, "Nb": 5.27, "O": -2.35, "Si": 3.19}}, "run_times": ["r²SCAN+rVV10 relaxation, perturbation theory with a field and Allen–Feldman sums in our DFT code (100 atoms): 725 s on 16 vCPUs (AMD EPYC)."]}